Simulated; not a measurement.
{"series": "recombinative desorption, as the top layers change (reaction: Cl* + H* → HCl(g); crystal: Si; face: (001)-2×1; cover of the other sites: H; site: two neighbouring top atoms that aren't dimerised)", "what_changes": "the top layers", "about": "These values are gathered from the members' own records, and the series may have further members that aren't given here. A pair of members is compared in the methods that have both. The methods disagree on it if two put it in opposite orders, each by more than any stated margin, and it's otherwise too close to tell if one is within that margin. Signs are counted likewise. A percentage is null where the mean size is within the margin. Agreement between methods doesn't show that they're right.", "quantities": [{"quantity": "the barrier from the lowest earlier minimum on the surface to the saddle, in eV"}, {"quantity": "the largest rise on the whole way from the reactants to the products, any desorption included, in eV"}, {"quantity": "the reaction energy, in eV", "methods_and_checks": [{"for": ["the crystal's own, with one atom from each of two neighbouring top atoms that aren't dimerised (SiH–Cl and SiH–H)", "with its top three layers of Ge, with one atom from each of two neighbouring top atoms that aren't dimerised (GeH–Cl and GeH–H)"], "about": "Plane-wave PAW DFT on slabs in the DFT code, with no zero-point terms. A learned potential proposed the structures, r²SCAN+rVV10 converged them, and any other method is a single point on those. This sort of step missed our check against measurements. Against 6 measured barriers to the desorption of H₂ from Si, Ge and diamond, and of HCl and HBr from Ge, with zero-point terms added and the lowest of our mechanisms for each, r²SCAN+rVV10 was off by 0.33 eV on average (15% of their mean size), and too high in 4. On the same structures the error was 0.34 eV (15%) in HSE06-D3(BJ), 0.43 eV (19%) in rev-vdW-DF2, 0.49 eV (21%) in RPBE. Of 8 differences over 0.3 eV between those cases, r²SCAN+rVV10 had the right sign in 8, and was off by 0.63 eV (39%) on average. Most of the references rest on desorption peaks with an assumed prefactor, and are uncertain by about 15%. The largest misses, on diamond, are each for one mechanism. RPBE has no dispersion term, so can put a state that dispersion binds, as it does a large adsorbed molecule, far too high. The methods' agreement is therefore also counted without it. A value “on a cluster” is a hybrid's on the slab, corrected to the named method on a cluster that is cut from it, and so isn't independent of that hybrid's."}, {"for": ["with its top layer of Ge, with one atom from each of two neighbouring top atoms that aren't dimerised (GeH–Cl and GeH–H)", "with its top two layers of Ge, with one atom from each of two neighbouring top atoms that aren't dimerised (GeH–Cl and GeH–H)"], "about": "Plane-wave PAW DFT on slabs in the DFT code, with no zero-point terms. A learned potential proposed the structures, r²SCAN+rVV10 converged them, and any other method is a single point on those. This sort of step missed our check against measurements. Against 6 measured barriers to the desorption of H₂ from Si, Ge and diamond, and of HCl and HBr from Ge, with zero-point terms added and the lowest of our mechanisms for each, r²SCAN+rVV10 was off by 0.33 eV on average (15% of their mean size), and too high in 4. On the same structures the error was 0.34 eV (15%) in HSE06-D3(BJ), 0.43 eV (19%) in rev-vdW-DF2, 0.49 eV (21%) in RPBE. Of 8 differences over 0.3 eV between those cases, r²SCAN+rVV10 had the right sign in 8, and was off by 0.63 eV (39%) on average. Most of the references rest on desorption peaks with an assumed prefactor, and are uncertain by about 15%. The largest misses, on diamond, are each for one mechanism. RPBE has no dispersion term, so can put a state that dispersion binds, as it does a large adsorbed molecule, far too high. The methods' agreement is therefore also counted without it."}], "members": [{"member": "the crystal's own, with one atom from each of two neighbouring top atoms that aren't dimerised (SiH–Cl and SiH–H)", "r²SCAN+rVV10": 0.94, "CCSD(T) on a cluster": 0.94, "HSE06-D3(BJ)": 0.93, "rev-vdW-DF2": 0.89, "RPBE": 0.42, "ωB97M-V": 1.02}, {"member": "with its top layer of Ge, with one atom from each of two neighbouring top atoms that aren't dimerised (GeH–Cl and GeH–H)", "r²SCAN+rVV10": 0.47, "HSE06-D3(BJ)": 0.49, "rev-vdW-DF2": 0.42, "RPBE": -0.01, "ωB97M-V": 0.5}, {"member": "with its top three layers of Ge, with one atom from each of two neighbouring top atoms that aren't dimerised (GeH–Cl and GeH–H)", "r²SCAN+rVV10": 0.5, "HSE06-D3(BJ)": 0.52, "rev-vdW-DF2": 0.44, "RPBE": 0.02, "ωB97M-V on a cluster": 0.54}, {"member": "with its top two layers of Ge, with one atom from each of two neighbouring top atoms that aren't dimerised (GeH–Cl and GeH–H)", "r²SCAN+rVV10": 0.5, "HSE06-D3(BJ)": 0.52, "rev-vdW-DF2": 0.44, "RPBE": 0.02, "ωB97M-V": 0.53}], "agreement": {"margin": 0.03, "all methods but CCSD(T) on a cluster and RPBE and ωB97M-V on a cluster": {"on_each_member's_sign": {"agree": 4, "disagree": 0}, "on_each_pair's_order": {"agree": 3, "disagree": 0, "too_close_to_tell": 3}}, "all methods": {"on_each_member's_sign": {"agree": 1, "disagree": 0, "too_close_to_tell": 3}, "on_each_pair's_order": {"agree": 3, "disagree": 0, "too_close_to_tell": 3}}, "HSE06-D3(BJ) against r²SCAN+rVV10": {"on_each_member's_sign": {"agree": 4, "disagree": 0}, "on_each_pair's_order": {"agree": 3, "disagree": 0, "too_close_to_tell": 3}, "mean_difference": 0.0125, "mean_absolute_difference_as_percent_of_the_mean_size": 2.9, "mean_absolute_difference_in_changes_between_members_as_percent_of_their_mean_size": 6.4}, "rev-vdW-DF2 against r²SCAN+rVV10": {"on_each_member's_sign": {"agree": 4, "disagree": 0}, "on_each_pair's_order": {"agree": 3, "disagree": 0, "too_close_to_tell": 3}, "mean_difference": -0.055, "mean_absolute_difference_as_percent_of_the_mean_size": 9.1, "mean_absolute_difference_in_changes_between_members_as_percent_of_their_mean_size": 2.8}, "ωB97M-V against r²SCAN+rVV10": {"on_each_member's_sign": {"agree": 3, "disagree": 0}, "on_each_pair's_order": {"agree": 2, "disagree": 0, "too_close_to_tell": 1}, "mean_difference": 0.0467, "mean_absolute_difference_as_percent_of_the_mean_size": 7.3, "mean_absolute_difference_in_changes_between_members_as_percent_of_their_mean_size": 10.6}, "RPBE against r²SCAN+rVV10": {"on_each_member's_sign": {"agree": 1, "disagree": 0, "too_close_to_tell": 3}, "on_each_pair's_order": {"agree": 3, "disagree": 0, "too_close_to_tell": 3}, "mean_difference": -0.49, "mean_absolute_difference_as_percent_of_the_mean_size": 81.3, "mean_absolute_difference_in_changes_between_members_as_percent_of_their_mean_size": 8.5}}}]}